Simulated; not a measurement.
{"formula": "Ba3Ag8", "space_group": "Immm", "property": "relaxed structure and formation energy", "method": {"name": "r²SCAN", "program": "dft", "known_error": "On alloys and other crystals with few anions or none in our tests, it missed measured formation enthalpies by 0.05 eV per atom and volumes by 1.5% on average. Its competing phases and elements may have used any of our builds. Put on one zero, their energies agreed within 0.13 meV per atom in nine of ten, but about one magnetic run in fifty ended in another state."}, "notes": ["A learned potential took the relaxation's first steps, and DFT finished it. No distortion of lower symmetry was looked for, except any that an order of spins or orbitals brings, so the crystal may be unstable against one.", "The hull is built from a list of measured and predicted phases of these elements, in the same method. Most of those were relaxed by a learned potential and then loosely by DFT, which in a few left the potential's cell as it was.", "In our tests the cohesive energies of 22 transition metals missed by 0.4 eV per atom on average, and a compound carries its elements' errors in proportion.", "The states at the Fermi level are averaged over about 0.1 eV.", "A label such as Ba1 counts that element's sites, in the structure's order.", "The formation energy is relative to bcc Ba and fcc Ag."], "structure": {"cell": {"a": 4.523, "b": 4.751, "c": 28.402}, "sites": [["Ba", "2a", 0, 0, 0], ["Ba", "4j", 0.5, 0, 0.3498], ["Ag", "4i", 0, 0, 0.2521], ["Ag", "4i", 0, 0, 0.451], ["Ag", "4j", 0.5, 0, 0.099], ["Ag", "4j", 0.5, 0, 0.1958]], "relaxed_in": "r²SCAN", "before_relaxation": {"source": "a calculated one from the Alexandria database", "space_group": "Immm", "cell": {"a": 4.538, "b": 4.74, "c": 29.316}, "sites": [["Ba", "2a", 0, 0, 0], ["Ba", "4j", 0.5, 0, 0.3503], ["Ag", "4i", 0, 0, 0.2515], ["Ag", "4i", 0, 0, 0.4519], ["Ag", "4j", 0.5, 0, 0.0991], ["Ag", "4j", 0.5, 0, 0.1943]]}}, "values": {"formation_energy_eV_per_atom": -0.222, "energy_above_hull_meV_per_atom": 22, "cohesive_energy_eV_per_atom": 2.86, "band_gap_eV": 0.0, "states_at_fermi_level_per_eV_per_atom": 0.39, "unenhanced_sommerfeld_coefficient_mJ_per_K2_per_mol_of_atoms": 0.91, "density_g_per_cm3": 6.94, "volume_Å3_per_atom": 27.74, "magnetic_order": "none", "dimensions_of_bonding": 3, "is_polar": false, "nearest_neighbours_Å": {"Ag–Ag": 2.75, "Ba–Ag": 3.53}, "neighbours": {"Ba1": "12 Ag (8 at 3.56 and 4 at 3.61 Å)", "Ba2": "14 Ag at 3.53 to 3.74 Å", "Ag1": "8 Ag (2 at 2.77, 2 at 2.80 and 4 at 3.28 Å) and 4 Ba (2 at 3.58 and 2 at 3.74 Å) [distorted cuboctahedron]", "Ag2": "3 Ag (2 at 2.77 and 1 at 2.78 Å) and 6 Ba (4 at 3.56 and 2 at 3.66 Å)", "Ag3": "3 Ag (1 at 2.75 and 2 at 2.77 Å) and 6 Ba (4 at 3.59 and 2 at 3.61 Å)", "Ag4": "5 Ag (1 at 2.75, 2 at 2.77 and 2 at 2.80 Å) and 4 Ba at 3.53 Å"}, "lowest_mixture_of_other_formulas": [{"formula": "BaAg2", "space_group": "P6/mmm", "share_of_atoms": 0.636, "formation_energy_eV_per_atom": -0.291, "structure_is_from": "the Materials Project"}, {"formula": "BaAg5", "space_group": "P6/mmm", "share_of_atoms": 0.364, "formation_energy_eV_per_atom": -0.164, "structure_is_from": "the Materials Project"}], "energy_above_that_mixture_meV_per_atom": 22}, "notes_on_the_results": {"notes": ["The BaAg₂ in the mixture lies 7 meV per atom below a measured form, which is in space group Imma (COD 2009180).", "An estimate puts this formula's other structure higher. It rests on a stored DFT result in the DFT code's r²SCAN. The nearest is in space group Im-3m, and is estimated to lie about 50 meV per atom higher.", "The relaxed crystal is itself among the listed phases, one from Alexandria.", "No lower state came from starting with parallel spins."]}, "run_times": {"relaxation_and_ground_state": ["The learned potential PET-MAD, first guess at the structure, which DFT may not use (11 atoms): 14 s on 4 vCPUs (AMD EPYC).", "r²SCAN single point, 5 runs (11 atoms): from 19 s (120 k-points, light settings) to 39 s (288 k-points) on 4 vCPUs (Intel Xeon), summing to 2.5 min.", "r²SCAN relaxation (11 atoms, 120 k-points, 5 steps): 7 s on 16 vCPUs (AMD EPYC).", "r²SCAN single point with band energies (11 atoms, 144 k-points, bands at 156 k-points): 21 s on 16 vCPUs (Intel Xeon).", "Together these used 18 vCPU-minutes."]}}